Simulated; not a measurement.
{"formula": "LaBiO3", "space_group": "P2_1/m", "property": "spin–orbit splittings at the band edges", "method": {"name": "r²SCAN with spin–orbit coupling", "program": "dft", "known_error": "In our tests on 11 semiconductors with no atom heavier than tellurium, r²SCAN's split-off energies were typically 5% under the measured ones (in Carrier and Wei, arXiv:cond-mat/0403409), while its gaps are usually too narrow, and its spin splittings have had only one test against measurement (Sakano et al., arXiv:1205.3005)."}, "notes": ["The bands, and so the gap, were made self-consistent with spin–orbit coupling, with no atom moved.", "The crystal has an inversion, which with time reversal keeps every level twofold, so no band's spins are split.", "Coordinates of k are in the reciprocal axes of the conventional cell.", "The remaining notes are on the crystal's structure and ground state.", "With spin–orbit coupling a gap in r²SCAN is usually too narrow, so it needn't be nearer the real one than the gap without."], "structure": {"cell": {"a": 3.901, "b": 6.038, "c": 7.338, "beta": 97.25}, "sites": [["La", "2e", 0.1974, 0.25, 0.3704], ["Bi", "2e", 0.5435, 0.25, 0.8501], ["O", "2e", 0.2163, 0.25, 0.0473], ["O", "4f", 0.2884, 0.0096, 0.6563]], "relaxed_in": "r²SCAN", "starting_structure": "a guess, made by putting other elements into another crystal's structure, and relaxing or resizing it with learned potentials"}, "values": {"r²SCAN_gap_without_the_coupling_eV": 3.27, "r²SCAN_gap_with_the_coupling_eV": 3.07, "valence_top_at": "near k = (0.5, 0.21, −0.5)", "conduction_bottom_at": "Γ", "valence_spin_splitting_meV": 0, "valence_spin_splitting_coefficient_α_eV_Å": 0, "conduction_spin_splitting_meV": 0, "conduction_spin_splitting_coefficient_α_eV_Å": 0}, "ground_state": {"method": "r²SCAN", "program": "dft", "energy_above_hull_meV_per_atom": 79, "magnetic_order": "none"}, "notes_on_the_results": {"notes": ["Without the coupling, neither edge is a threefold level that lies clear of the other bands, so no split-off energy is given.", "The remaining notes are on the crystal's structure and ground state.", "Without spin–orbit coupling, a wide gap in r²SCAN of an oxide of Bi is typically within about 10% of the measured edge of absorption."]}, "run_times": {"this_property": ["r²SCAN+SOC single point with band energies (10 atoms, 60 k-points, with a search for the band edges over many further k-points): 11 s on 16 vCPUs (AMD EPYC)."]}}